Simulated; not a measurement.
{"formula": "CdZn2Te3", "space_group": "Cc", "property": "point defect", "of": {"defect": "Cd on Zn's site", "site": ["Zn", "4a", 0.0008, 0.2542, 0.5026]}, "method": {"name": "DD-RSH-CAM supercell at one k-point, with the atoms held where r²SCAN+rVV10 left them after a search in PBEsol, and corrected for its size", "program": "VASP 6.6.1, with our DFT code for the band gap and the permittivities, and pydefect 0.10.1 for the correction"}, "notes": ["Charges from +2 to −2 were calculated, in a supercell of 48 atoms whose images lie 11.6 Å apart. There, at one mean-value k-point, away from Γ, VASP relaxed 14 defect structures with PBEsol, and then, with r²SCAN+rVV10, the best at each charge that the defect held. A relaxation stops, often at its first step in the second functional, once it is predicted to gain under 4 meV more in the first or 8 meV in the second, and that gain is counted. One that runs out of steps may have up to 50 meV left. The size correction (after Kumagai and Oba) uses a static permittivity of 10.4 to 10.5 by axis. Of two sites it is on the one that is lowest at a charge of 0, by 0.02 eV in PBEsol. Its other charges were started only there, and on another site its levels may differ.", "An electron that might trap itself beside it wasn't sought. Only the nearest neighbours are listed, so longer bonds may be left out.", "The remaining notes are on the crystal's structure and ground state.", "The gap in r²SCAN+rVV10 is typically 20 to 30% too narrow, by our tests.", "With spin–orbit coupling a gap in r²SCAN+rVV10 is usually too narrow, so it needn't be nearer the real one than the gap without."], "structure": {"cell": {"a": 7.614, "b": 13.23, "c": 7.596, "beta": 109.18}, "sites": [["Cd", "4a", 0, 0.086, 0], ["Zn", "4a", 0.0006, 0.4169, 0.0019], ["Zn", "4a", 0.0008, 0.2542, 0.5026], ["Te", "4a", 0.1092, 0.4183, 0.3699], ["Te", "4a", 0.133, 0.2598, 0.8716], ["Te", "4a", 0.1357, 0.0927, 0.3904]], "relaxed_in": "r²SCAN+rVV10", "starting_structure": "a calculated one from the Alexandria database"}, "values": {"host_band_gap_eV": 2.45, "stable_charges": [0], "transition_levels": []}, "ground_state": {"method": "r²SCAN+rVV10", "program": "our DFT code", "energy_above_hull_meV_per_atom": 5, "magnetic_order": "none"}, "notes_on_the_results": {"notes": ["VASP then ran DD-RSH-CAM on one of the defect's structures and on the perfect cell, with the atoms held. Those are the states that were stable in r²SCAN or might become so, and the hybrid hasn't tested any other charge. The valence-band top is the perfect cell's highest level, moved by r²SCAN's step from its k-point to the true top, and the gap of 2.5 eV is DD-RSH-CAM's by our DFT code. These values leave out spin–orbit coupling, which narrows the ground state's gap by 0.27 eV. DD-RSH-CAM's share of exact exchange falls from 100% at short range to 13% at long range, which is the inverse of the crystal's electronic permittivity, and is half way between at 0.4 Å.", "The defect is neutral at every Fermi level, with no level found in the gap. No positive state was found to be stable in the gap. No negative state was found to be stable in the gap.", "Counting from the valence-band top, the study from r²SCAN+rVV10's energies, in HSE06's gap of 2.0 eV, has no level in the gap.", "At a charge of 0, it has 4 Te at 2.79 Å, where Zn had 4 Te at 2.64 Å."], "on_the_method": {"known_error": "This sort of defect wasn't checked systematically, but donors' levels deeper than 0.1 eV were 0.4 eV from measured ones on average, and anion vacancies' 0.2 eV."}}, "run_times": {"this_property": ["Our DFT code, r²SCAN DFPT permittivity and Born charges with their ground state (12 atoms, 36 k-points, 135-point k-mesh for the density and further k-points of its own for the field's response): 4.3 min on 16 vCPUs (AMD EPYC).", "Our DFT code, RPA@r²SCAN dielectric matrix at one q-point with its ground state (12 atoms, 1 k-point, 1,507 empty bands, 150 eV screening cutoff): 30 s on 16 vCPUs (AMD EPYC).", "Our DFT code, DD-RSH-CAM single point (12 atoms, 3×3×3 k-mesh): 2.1 min on 16 vCPUs (AMD EPYC).", "Our DFT code, r²SCAN single point, 2 runs (12 atoms): 14 s (3×3×3 k-mesh) and 1.9 min (5×5×5 k-mesh) on 4 vCPUs.", "Our DFT code, r²SCAN single point with band energies (12 atoms, 3×3×3 k-mesh, bands at 72 k-points): 14 s on 16 vCPUs (AMD EPYC).", "Our DFT code, r²SCAN single point with band energies (12 atoms, 3×3×3 k-mesh, bands at 5 k-points): 17 s on 4 vCPUs (Intel Xeon Platinum 8488C).", "Our DFT code, HSE06 single point (12 atoms, 3×3×3 k-mesh): 80 s on 16 vCPUs (Intel Xeon).", "Our DFT code, r²SCAN single point with band energies (12 atoms, 4×4×4 k-mesh, bands at 4 k-points): 27 s on 4 vCPUs (Intel Xeon Platinum 8488C).", "Our DFT code, r²SCAN DFPT Γ-point phonons, permittivity and Born charges with their ground state (12 atoms, 36 k-points, 135-point k-mesh for the density and further k-points of its own for the field's response): 2.5 min on 16 vCPUs (AMD EPYC).", "pydefect, finite-size charge corrections, 11 runs: 2 to 3 s each on 4 vCPUs (AMD EPYC), summing to 23 s.", "Its runs, timed or not, include those on the perfect crystal, and the semilocal search for the defect's structures."]}}